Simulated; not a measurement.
{"formula": "BaAu2Bi2", "space_group": "P2_1/m", "property": "plasma frequency and Fermi velocity", "method": {"name": "r²SCAN+rVV10", "program": "The DFT code and BoltzTraP2 26.3.1", "known_error": "In our tests on 28 metals, its plasma frequencies missed the measured ones by 13% in the median and were mostly too high, most of all in the magnets Fe and FeSn, at 1.7 and 2.6 times the measured."}, "notes": ["BoltzTraP2 interpolated the bands from 1501 irreducible k-points. The sums over the Fermi surface are at 300 K, without spin–orbit coupling. The plasma frequency is Drude's, unscreened. All electrons are taken to have one mean free path λ, which isn't calculated. Correlations that make electrons heavier are left out."], "values": {"plasma_frequency_eV": 3.64, "rms_fermi_velocity_1e5_m_per_s": 6.65, "resistivity_times_mean_free_path_1e-16_ohm_m2": 27.2, "lowest_plasma_frequency_eV": 1.64, "highest_plasma_frequency_eV": 4.34, "resistivity_times_mean_free_path_along_best_axis_1e-16_ohm_m2": 19.3, "resistivity_times_mean_free_path_along_worst_axis_1e-16_ohm_m2": 89.1}, "structure": {"cell": {"a": 5.071, "b": 4.848, "c": 11.528, "beta": 91.59}, "sites": [["Ba", "2e", 0.2229, 0.25, 0.2438], ["Au", "2e", 0.2481, 0.25, 0.6383], ["Au", "2e", 0.8325, 0.25, 0.0027], ["Bi", "2e", 0.3237, 0.25, 0.8787], ["Bi", "2e", 0.7459, 0.25, 0.5023]], "relaxed_in": "r²SCAN+rVV10", "starting_structure": "a calculated one, made by putting other elements into a structure from the Materials Project or the Crystallography Open Database and relaxing it with the learned potential PET-OMat"}, "ground_state": {"method": "r²SCAN+rVV10", "program": "dft", "energy_above_hull_meV_per_atom": 0, "magnetic_order": "none"}, "notes_on_the_results": {"notes": ["The plasma frequency is 4.34 eV along b, 4.27 at 2° from a and 1.64 at 2° from the normal to the ab plane, with a root mean square of 3.64. On their own k-mesh, these sums have 0.32 states per eV and atom at the Fermi level.", "The resistivity times λ is 19.3 × 10⁻¹⁶ Ω m² along b, 21.2 at 3° from a and 89.1 at 3° from the normal to the ab plane, with a harmonic mean of 27.2."]}, "run_times": {"this_property": ["r²SCAN+rVV10 single point with band energies, 8 runs (10 atoms, 168 k-points): from 14 s (bands at 76 k-points) to 35 s (bands at 320 k-points) on 16 vCPUs (AMD EPYC), summing to 3.8 min.", "BoltzTraP2, band interpolation and Boltzmann transport, 4 runs (10 atoms, 5 bands): from 4 s (76 irreducible k-points) to 12 s (1,501 irreducible k-points) on 4 vCPUs (AMD EPYC), summing to 25 s.", "Together these used 62 vCPU-minutes."]}}